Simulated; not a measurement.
{"formula": "HfNi2Al5", "space_group": "I4/mmm", "property": "plasma frequency and Fermi velocity", "method": {"name": "r²SCAN", "program": "The DFT code and BoltzTraP2 26.3.1", "known_error": "In our tests on 28 metals, its plasma frequencies missed the measured ones by 13% in the median and were mostly too high, most of all in the magnets Fe and FeSn, at 1.7 and 2.6 times the measured."}, "notes": ["BoltzTraP2 interpolated the bands from 161 irreducible k-points. The sums over the Fermi surface are at 300 K, without spin–orbit coupling. The plasma frequency is Drude's, unscreened. All electrons are taken to have one mean free path λ, which isn't calculated. Correlations that make electrons heavier are left out."], "structure": {"cell": {"a": 3.98, "c": 14.418}, "sites": [["Hf", "2a", 0, 0, 0], ["Ni", "4e", 0, 0, 0.2403], ["Al", "2b", 0, 0, 0.5], ["Al", "8g", 0, 0.5, 0.1474]], "relaxed_in": "r²SCAN", "starting_structure": "a calculated one from the Materials Project"}, "values": {"plasma_frequency_eV": 4.32, "rms_fermi_velocity_1e5_m_per_s": 6.05, "resistivity_times_mean_free_path_1e-16_ohm_m2": 16.3, "lowest_plasma_frequency_eV": 2.93, "highest_plasma_frequency_eV": 4.87, "resistivity_times_mean_free_path_along_best_axis_1e-16_ohm_m2": 13.0, "resistivity_times_mean_free_path_along_worst_axis_1e-16_ohm_m2": 33.6}, "ground_state": {"method": "r²SCAN", "program": "dft", "energy_above_hull_meV_per_atom": 13, "magnetic_order": "none"}, "notes_on_the_results": {"notes": ["The plasma frequency is 4.87 eV in the ab plane and 2.93 along c, with a root mean square of 4.32. On their own k-mesh, these sums have 0.28 states per eV and atom at the Fermi level.", "The resistivity times λ is 13.0 × 10⁻¹⁶ Ω m² in the ab plane and 33.6 along c, with a harmonic mean of 16.3."]}, "run_times": {"this_property": ["r²SCAN single point with band energies, 2 runs (8 atoms, 400 k-points): 11 s (bands at 87 k-points) and 14 s (bands at 161 k-points) on 4 vCPUs (AMD EPYC).", "r²SCAN single point with band energies (8 atoms, 400 k-points, bands at 320 k-points): 10 s on 16 vCPUs (AMD EPYC).", "BoltzTraP2, band interpolation and Boltzmann transport, 2 runs (8 atoms, 5 bands): 8 s (87 irreducible k-points) and 8 s (161 irreducible k-points) on 4 vCPUs (AMD EPYC).", "Together these used 5.4 vCPU-minutes."]}}